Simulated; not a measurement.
{"formula": "Ti2FeRh", "space_group": "P4/mmm", "property": "magnetic ground state among collinear orders", "method": {"name": "r²SCAN", "program": "dft", "known_error": "On metals of V to Ni other than oxides and halides in our tests, it told rightly whether a magnet has a net moment or is an antiferromagnet in 82 of 96, made strong magnets' net moments 14% too large on average, and gave moments to 13 of 22 that have no magnetic order. Its competing phases and elements may have used any of our builds. Put on one zero, their energies agreed within 0.13 meV per atom in nine of ten, but about one magnetic run in fifty ended in another state."}, "notes": ["The moments are spins alone, and a site's is that within a sphere whose radius is about 0.4 of its atom's shortest bond.", "The polarisation is averaged over about 0.1 eV.", "Moments that are too large can reverse the polarisation's sign, as they do in iron.", "In our tests r²SCAN made most magnetic metals' net moments too large, a few by over half. A weak moment can be several times too large, and even a large one may not be real."], "caution": "Some of these results are doubtful; see the notes after them.", "values": {"magnetic_order": "ferromagnetic", "kind_of_order_is_decided_in_this_method": true, "net_moment_μB_per_formula_unit": 0.64, "magnetisation_T": 0.13, "site_moments_μB": {"Ti": -0.4, "Fe": 1.72, "Rh": 0.13}, "spin_polarisation_at_fermi_level_percent": 18, "list_of_orders": [{"order": "parallel spins", "energy_meV_per_magnetic_atom": 0}, {"order": "spins opposed in none of the Fe–Fe pairs at 3.01 Å and half at 6.16 Å", "energy_meV_per_magnetic_atom": 17.5}, {"order": "spins opposed in none of the Fe–Fe pairs at 3.01 Å and all at 6.16 Å", "energy_meV_per_magnetic_atom": 41}, {"order": "spins opposed in 1/4 of the Fe–Fe pairs at 3.01 Å and none at 6.16 Å", "energy_meV_per_magnetic_atom": 75}, {"order": "spins opposed in all of the Fe–Fe pairs at 3.01 Å and none at 6.16 Å (1.3 μB on Fe)", "energy_meV_per_magnetic_atom": 165}]}, "structure": {"cell": {"a": 3.017, "c": 6.149}, "sites": [["Ti", "2g", 0, 0, 0.2362], ["Fe", "1c", 0.5, 0.5, 0], ["Rh", "1d", 0.5, 0.5, 0.5]], "relaxed_in": "r²SCAN", "starting_structure": "a calculated one from the Alexandria database"}, "ground_state": {"method": "r²SCAN", "program": "dft", "energy_above_hull_meV_per_atom": 0}, "notes_on_the_results": {"notes": ["By their coarse meshes of k-points, the list's energies can be several meV off.", "Learned potentials relaxed some other structures of this formula and put them higher, and DFT didn't calculate them, so one may still be lower.", "The opposed moments on Ti are too small to count in the order's name, and over 0.5 μB they would make it ferrimagnetic.", "This is the lowest state found from 15 collinear starts. The list's distances and energies, per Fe, are from rougher runs with fewer k-points, on the structure relaxed from parallel spins. With the two compared states relaxed and with the full k-points, the best other state of short period (spins opposed in none of the pairs at 3.01 Å and all at 6.16 Å) lies 37 meV per Fe higher. An order that turns over less often, as with two layers up and two down, or unevenly, as with one spin in four, lies closer to parallel spins, at +15.9 meV per Fe with the full k-points, but isn't counted as the best other state. The list leaves out further states, from +103 up."]}}